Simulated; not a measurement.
{"formula": "FeRhAu", "space_group": "Cmcm", "property": "Bader charges", "method": {"name": "r²SCAN, with Bader's analysis of the density", "program": "our DFT code", "known_error": "In our tests on over 100 crystals, our DFT code's and VASP's mean charges of an element differed by 0.01 e in the median, and by about 0.3 e at most, in perchlorates, where our DFT code's match a calculation with all the electrons."}, "notes": ["A Bader charge is not an oxidation state: in a salt it's usually smaller, and in an alloy it also counts how the atoms share the space.", "Our own script averages the atoms' charges, and gives any maximum of the density on a bond between two like atoms of a non-metal or metalloid to those atoms.", "Electrons between the atoms, as in an electride, count as an atom's unless the density has a maximum there.", "The values leave out spin–orbit coupling.", "The remaining notes are on the crystal's structure and ground state.", "r²SCAN puts the magnetic metals Cr, Fe and Co too low in energy beside many of their compounds, so one that has been made can seem unstable, most of all where that element is among its competing phases.", "The magnetic orders were compared without spin–orbit coupling, which is strong on Rh, and can change which is lowest.", "r²SCAN can give a metal moments that are too large, or that the real one lacks, and can choose the wrong order."], "structure": {"cell": {"a": 3.99, "b": 11.004, "c": 4.034}, "sites": [["Fe", "4c", 0, 0.2489, 0.25], ["Rh", "4c", 0, 0.6063, 0.25], ["Au", "4c", 0, 0.9126, 0.25]], "relaxed_in": "r²SCAN", "starting_structure": "a calculated one from the Alexandria database"}, "values": {"mean_charges_e": {"Fe": 0.76, "Rh": -0.29, "Au": -0.47}, "mean_basin_volumes_Å3": {"Fe": 10.1, "Rh": 16.2, "Au": 18.0}}, "ground_state": {"method": "r²SCAN", "program": "our DFT code", "energy_above_hull_meV_per_atom": 107, "magnetic_order": "ferromagnetic"}, "run_times": {"this_property": ["Our DFT code, r²SCAN single point with Bader charges (6 atoms, 1,120 k-points, spin-polarised): 26 s on 16 vCPUs (Intel Xeon)."]}}